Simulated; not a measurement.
{"material": "amorphous SiO₂/largely crystalline HfO₂ with an oxide layer of 50% Mg and 50% Sc", "family": "dipole layers between amorphous silica and largely crystalline hafnia", "design": {"dopant": "Sc", "codopant": "Mg", "share": 50}, "added_cations_1e14_per_cm2": {"Mg": 3.63, "Sc": 3.63}, "method": "Learned potentials made this structure. NEP89 quenched the two films, and PET-MAD relaxed them, and then, with every mass set to 25 u, melted the middle of the stack at 5000 K, held it at 3200 K for 4.5 ps, cooled it to 1400 K in 9 ps and then to 100 K, and relaxed it. r²SCAN at 500 eV (PAW, Γ point, dipole correction) then relaxed it for up to 12 steps, towards 0.12 eV/Å. Atoms tagged 0 stayed where the potentials put them, and those tagged 2 moved as one body. The undoped stacks' and crystalline oxides' values were calculated beforehand in the DFT code, with the same PAW files. A threshold shift is the vacuum step of a blank, which is the same stack with a layer of HfO₂, less this stack's.", "check_against_measurements": "This method missed its check: for six elements, differences between mean shifts were 0.32 V off, where 0.25 was allowed and predicting no change gives 0.44. That supports a large change's direction, and not its size. The other quantities are unchecked. Measured with Sc alone, in other stacks: −0.05 V for a whole film of its oxide, with fixed charge taken out (Adachi et al., ECS Transactions 11(4), 157, 2007).", "limits": "There is no silicon channel, gate metal or fixed charge, and the layer was put at the interface by hand. The potentials have no explicit long-range electrostatics. PET-MAD's energies favour large dipoles more than r²SCAN's do, so it probably exaggerates differences between layers. The slab's free faces can set its gap. The melt's height is fixed by an assumed volume for each oxide, which the added thickness mostly repeats.", "note": "This is one small glass. Its step scatters from glass to glass by 0.6 to 1.2 V, depending on the layer, so only the mean of many is a prediction. A state's shares are as the DFT code divides it among the atoms, and another division would give other shares.", "zero_of_the_shifts": "The blank only adds HfO₂ to HfO₂, which should shift nothing, yet its vacuum step lies 0.26 ± 0.05 V from that of the stack with no layer, for an unknown cause. So the zero of these shifts is unsure by about that much, and those from the blank were mostly more negative than the measured ones.", "threshold_shift_of_all_cells_V": {"mean": -0.277, "standard_error": 0.072, "cells": 128, "mean_from_the_stack_with_no_layer": -0.012}, "r2SCAN": {"vacuum_step_hafnia_less_silica_eV": -1.736, "slab_gap_eV": 4.006, "highest_filled_state_shares": {"O": 0.93, "Si": 0.07, "Hf": 0.0, "Mg": 0.0, "Sc": 0.0}, "lowest_empty_state_shares": {"O": 0.4, "Si": 0.0, "Hf": 0.59, "Mg": 0.0, "Sc": 0.01}, "threshold_shift_V": 0.729, "largest_force_left_eV_per_angstrom": 0.108, "dopants": {"Mg": {"effective_coordination_number": 4.57, "oxygen_bond_angstrom": 2.037, "share_of_its_oxygens_on_Si": 0.5, "share_of_its_oxygens_on_Hf": 0.5}, "Sc": {"effective_coordination_number": 4.9, "oxygen_bond_angstrom": 2.044, "share_of_its_oxygens_on_Si": 0.6, "share_of_its_oxygens_on_Hf": 0.5}}, "Si_O_Si_bridges": 39, "oxygens_on_one_Si": 17, "O_O_bonds": 0}, "structure_from_the_learned_potentials": {"cell_angstrom": [10.5, 10.5, 28.0], "elements": "O Si O Si O O O O O O Si O Si O O O O Si O Si O O O Si O O Si O O O O Si Si Si O O Si O Si O O O O O O O Si Si Si O Si O Si Si O Si O O O O Si O Si Si O O O O O O Si O O Hf O O Hf Hf Hf Hf O Hf O O Hf O Hf Hf Hf Hf O Hf O O O Hf O O Hf Hf O O O O O O O O O O O Hf Hf O O O O O Hf O Hf Hf O Hf Hf O O O Hf O O O O O O O Hf O O O O O O O Mg Mg O Mg Sc O O O O Mg O Sc O O Sc O O Sc", "tags": "011100111010010010100100011001100000111000110001110100000111101111111011211212222112122221111221122112222122121211212221211211122221121111121211111111111111111111", "positions_angstrom": [[3.092, 1.121, 7.458], [9.985, 8.694, 11.422], [5.348, 6.048, 9.62], [7.058, 9.168, 11.055], [2.183, 6.984, 5.667], [3.866, 6.94, 7.708], [1.5, 1.976, 9.693], [10.072, 8.122, 9.883], [3.043, 0.249, 11.846], [9.058, 6.115, 8.376], [2.281, 9.723, 10.836], [5.565, 9.463, 7.3], [1.804, 0.98, 8.424], [0.022, 5.71, 10.444], [3.583, 2.873, 5.644], [0.832, 9.074, 6.306], [9.649, 2.946, 10.046], [8.568, 6.41, 6.866], [2.158, 10.106, 9.271], [7.041, 9.083, 7.861], [3.903, 4.361, 7.941], [0.781, 9.724, 11.534], [1.005, 6.893, 7.979], [4.42, 4.039, 6.427], [9.868, 6.897, 5.976], [7.653, 4.644, 14.785], [3.138, 9.687, 15.332], [9.535, 0.22, 5.297], [8.294, 2.97, 7.927], [4.102, 0.407, 14.895], [6.656, 7.642, 11.447], [8.001, 0.454, 5.83], [0.483, 0.132, 6.032], [3.167, 1.306, 5.853], [6.786, 10.088, 5.092], [8.024, 4.979, 6.243], [2.928, 6.658, 11.364], [6.524, 5.053, 11.757], [8.83, 3.922, 13.845], [7.524, 7.674, 7.108], [7.779, 2.079, 5.652], [0.487, 0.898, 7.479], [7.009, 9.116, 9.442], [7.892, 3.0, 12.87], [7.997, 10.326, 7.359], [5.934, 3.531, 6.634], [3.774, 6.914, 6.063], [9.716, 3.392, 8.507], [0.491, 2.516, 10.868], [8.267, 0.132, 16.919], [7.532, 3.424, 6.575], [4.372, 6.438, 12.064], [3.947, 5.738, 8.814], [5.308, 9.598, 5.703], [4.627, 8.132, 5.351], [0.841, 7.464, 6.455], [4.285, 0.281, 5.285], [0.337, 10.131, 17.381], [10.112, 7.716, 12.652], [8.595, 9.569, 11.493], [8.077, 10.042, 15.334], [4.343, 5.45, 5.599], [10.369, 6.695, 9.163], [5.778, 6.316, 11.174], [0.392, 3.958, 7.731], [1.792, 6.13, 12.404], [1.182, 3.781, 11.604], [2.828, 5.79, 9.985], [2.863, 9.854, 16.996], [1.712, 0.873, 5.22], [0.499, 5.232, 11.92], [6.118, 10.231, 11.784], [3.788, 3.055, 20.901], [3.815, 2.901, 15.253], [2.969, 2.556, 17.162], [8.988, 8.301, 22.856], [1.312, 8.32, 17.558], [10.285, 3.05, 22.484], [2.374, 8.303, 21.383], [5.037, 3.051, 22.485], [6.509, 10.051, 21.093], [6.65, 1.34, 17.559], [5.439, 2.776, 16.654], [9.037, 6.55, 20.898], [9.245, 10.103, 18.754], [8.988, 1.303, 22.855], [10.285, 6.55, 22.483], [10.286, 10.05, 22.485], [7.622, 1.3, 21.38], [3.614, 6.295, 15.566], [2.646, 8.384, 19.24], [4.086, 3.043, 18.787], [5.168, 1.361, 19.005], [9.037, 10.049, 20.898], [3.739, 8.303, 22.859], [6.548, 4.731, 16.663], [10.338, 5.133, 18.479], [3.739, 4.807, 22.86], [2.373, 4.804, 21.384], [4.107, 6.437, 18.812], [3.709, 8.199, 15.029], [0.929, 4.801, 22.906], [3.739, 1.304, 22.858], [8.988, 4.802, 22.856], [1.26, 6.552, 21.095], [10.295, 8.134, 18.814], [9.039, 3.051, 20.897], [6.182, 8.3, 22.904], [10.318, 1.445, 19.064], [6.51, 3.05, 21.095], [7.128, 0.646, 14.551], [5.036, 10.05, 22.485], [1.328, 1.34, 17.746], [7.841, 8.45, 19.051], [6.181, 1.3, 22.906], [7.686, 6.311, 17.258], [1.259, 3.051, 21.096], [1.26, 10.053, 21.096], [7.623, 4.8, 21.38], [7.82, 1.187, 19.221], [2.372, 1.302, 21.384], [8.949, 6.53, 18.808], [0.707, 7.497, 15.934], [7.622, 8.301, 21.381], [4.164, 9.939, 18.782], [2.735, 4.688, 19.228], [7.841, 3.189, 17.331], [3.788, 10.052, 20.9], [5.036, 6.55, 22.484], [6.509, 6.55, 21.093], [3.788, 6.554, 20.9], [2.669, 6.553, 17.374], [5.65, 10.063, 17.342], [0.93, 8.301, 22.908], [0.418, 3.068, 17.184], [2.617, 1.17, 19.263], [9.313, 3.305, 18.708], [5.246, 4.695, 18.484], [7.978, 4.787, 19.379], [0.93, 1.3, 22.908], [2.404, 4.612, 15.588], [6.181, 4.8, 22.906], [4.958, 4.771, 15.014], [7.423, 8.609, 15.577], [1.555, 4.781, 17.601], [0.106, 8.476, 14.377], [9.443, 10.12, 14.466], [8.911, 1.278, 13.351], [6.2, 4.051, 13.326], [5.142, 8.149, 18.937], [9.885, 4.96, 13.102], [9.678, 2.805, 14.613], [2.111, 2.203, 14.435], [0.839, 3.407, 15.228], [0.049, 1.576, 12.114], [5.45, 0.604, 13.387], [5.172, 6.561, 16.817], [1.723, 9.789, 14.534], [1.631, 0.756, 13.152], [4.918, 2.526, 13.537], [2.823, 8.208, 10.959], [6.553, 8.156, 17.314]]}, "structure_after_r2SCAN": {"cell_angstrom": [10.5, 10.5, 28.0], "elements": "O Si O Si O O O O O O Si O Si O O O O Si O Si O O O Si O O Si O O O O Si Si Si O O Si O Si O O O O O O O Si Si Si O Si O Si Si O Si O O O O Si O Si Si O O O O O O Si O O Hf O O Hf Hf Hf Hf O Hf O O Hf O Hf Hf Hf Hf O Hf O O O Hf O O Hf Hf O O O O O O O O O O O Hf Hf O O O O O Hf O Hf Hf O Hf Hf O O O Hf O O O O O O O Hf O O O O O O O Mg Mg O Mg Sc O O O O Mg O Sc O O Sc O O Sc", "tags": "011100111010010010100100011001100000111000110001110100000111101111111011211212222112122221111221122112222122121211212221211211122221121111121211111111111111111111", "positions_angstrom": [[3.092, 1.121, 7.458], [9.988, 8.505, 11.377], [5.357, 6.08, 9.581], [7.126, 8.999, 11.012], [2.183, 6.984, 5.667], [3.866, 6.94, 7.708], [1.68, 2.076, 9.604], [10.016, 8.077, 9.817], [2.957, 0.166, 11.831], [9.058, 6.115, 8.376], [2.291, 9.631, 10.804], [5.565, 9.463, 7.3], [1.804, 0.98, 8.424], [0.14, 5.664, 10.363], [3.583, 2.873, 5.644], [0.832, 9.074, 6.306], [9.796, 2.947, 9.977], [8.568, 6.41, 6.866], [2.057, 10.082, 9.271], [7.041, 9.083, 7.861], [3.903, 4.361, 7.941], [0.82, 9.439, 11.561], [1.005, 6.893, 7.979], [4.42, 4.039, 6.427], [9.868, 6.897, 5.976], [7.814, 4.28, 14.477], [3.512, 9.303, 15.02], [9.535, 0.22, 5.297], [8.294, 2.97, 7.927], [4.4, 0.112, 14.696], [6.775, 7.485, 11.449], [8.001, 0.454, 5.83], [0.483, 0.132, 6.032], [3.167, 1.306, 5.853], [6.786, 10.088, 5.092], [8.024, 4.979, 6.243], [3.019, 6.62, 11.352], [6.595, 4.895, 11.551], [8.997, 3.609, 13.555], [7.524, 7.674, 7.108], [7.779, 2.079, 5.652], [0.487, 0.898, 7.479], [7.126, 8.982, 9.421], [8.071, 2.73, 12.521], [7.997, 10.326, 7.359], [5.934, 3.531, 6.634], [3.774, 6.914, 6.063], [9.752, 3.373, 8.437], [0.661, 2.53, 10.788], [8.773, -0.102, 16.523], [7.532, 3.424, 6.575], [4.46, 6.325, 12.061], [3.947, 5.738, 8.814], [5.308, 9.598, 5.703], [4.627, 8.132, 5.351], [0.841, 7.464, 6.455], [4.285, 0.281, 5.285], [0.77, 9.706, 16.973], [10.109, 7.361, 12.465], [8.632, 9.443, 11.552], [8.614, 9.791, 14.98], [4.343, 5.45, 5.599], [10.379, 6.658, 9.124], [5.846, 6.208, 11.121], [0.365, 3.972, 7.596], [1.879, 6.127, 12.405], [1.274, 3.784, 11.606], [2.862, 5.73, 10.002], [3.29, 9.437, 16.68], [1.712, 0.873, 5.22], [0.556, 5.26, 11.875], [6.097, 10.051, 11.582], [4.27, 2.641, 20.481], [4.026, 2.553, 14.966], [3.266, 2.414, 16.907], [9.471, 7.887, 22.436], [1.736, 7.893, 17.191], [10.768, 2.636, 22.064], [2.856, 7.888, 20.963], [5.52, 2.636, 22.065], [6.991, 9.636, 20.673], [7.068, 0.982, 17.156], [5.736, 2.382, 16.305], [9.52, 6.135, 20.478], [9.703, 9.707, 18.343], [9.47, 0.889, 22.435], [10.767, 6.136, 22.063], [10.769, 9.635, 22.064], [8.105, 0.886, 20.96], [3.953, 5.942, 15.134], [3.133, 7.912, 18.828], [4.547, 2.671, 18.418], [5.624, 0.957, 18.612], [9.52, 9.635, 20.478], [4.222, 7.889, 22.439], [6.864, 4.372, 16.34], [10.782, 4.722, 18.065], [4.221, 4.393, 22.44], [2.855, 4.389, 20.964], [4.529, 6.096, 18.394], [4.186, 7.872, 14.691], [1.412, 4.386, 22.486], [4.221, 0.89, 22.438], [9.471, 4.388, 22.436], [1.742, 6.138, 20.675], [10.762, 7.732, 18.471], [9.521, 2.637, 20.477], [6.664, 7.886, 22.484], [10.792, 1.022, 18.661], [6.993, 2.636, 20.675], [7.539, 0.298, 14.224], [5.519, 9.636, 22.065], [1.738, 0.958, 17.304], [8.307, 8.064, 18.59], [6.663, 0.886, 22.486], [8.087, 5.91, 16.866], [1.742, 2.637, 20.676], [1.742, 9.638, 20.676], [8.106, 4.386, 20.96], [8.285, 0.819, 18.808], [2.854, 0.888, 20.964], [9.412, 6.114, 18.377], [1.03, 7.003, 15.64], [8.105, 7.887, 20.961], [4.644, 9.552, 18.369], [3.194, 4.322, 18.855], [8.185, 2.812, 16.946], [4.27, 9.638, 20.48], [5.518, 6.136, 22.064], [6.991, 6.136, 20.673], [4.271, 6.139, 20.48], [3.08, 6.127, 16.953], [6.125, 9.674, 16.898], [1.413, 7.887, 22.488], [0.723, 2.654, 16.793], [3.071, 0.75, 18.815], [9.712, 2.872, 18.284], [5.682, 4.334, 18.143], [8.431, 4.388, 18.961], [1.413, 0.886, 22.488], [2.679, 4.262, 15.106], [6.663, 4.385, 22.486], [5.216, 4.384, 14.698], [8.157, 8.284, 15.232], [2.012, 4.31, 17.227], [0.383, 8.036, 14.157], [9.967, 9.961, 14.066], [9.049, 0.992, 12.868], [6.366, 3.728, 13.016], [5.631, 7.77, 18.511], [9.944, 4.816, 12.992], [9.876, 2.487, 14.259], [2.238, 1.67, 14.518], [1.028, 3.137, 14.876], [0.234, 1.42, 11.869], [5.733, 0.364, 13.261], [5.567, 6.198, 16.397], [2.066, 9.283, 14.311], [1.492, 0.383, 13.186], [5.086, 2.215, 13.234], [2.958, 8.156, 10.89], [7.023, 7.754, 16.873]]}, "run_times": ["melt and quench of 2 cells with the learned potential PET-MAD, 64 runs (162 atoms): 2,001 to 4,975 s each on 4 vCPUs (AMD EPYC, Intel Xeon).", "r²SCAN relaxation, 128 runs (162 atoms): 108 to 693 s each on 16 vCPUs (AMD EPYC, Intel Xeon).", "HSE06 single point, 4 runs (162 atoms): 415 to 692 s each on 16 vCPUs (AMD EPYC)."]}